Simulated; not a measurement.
{"subject": "Segregation of P in place of Si to the (112)[1-10] symmetric tilt boundary of WSi2 (C11b)", "series": ["Guests in place of Si at the (112)[1-10] symmetric tilt boundary of WSi2 (C11b), in which the guest changes", "P in place of Si at the grain boundaries of WSi2 (C11b), in which the boundary changes"], "method": "Plane-wave PAW r²SCAN, at a cutoff of 330 eV, with no spin–orbit coupling, zero-point energy or entropy. The periodic cell has 168 sites and one guest for every 0.82 nm² of the boundary, 9.1 Å from its images. Its size is fixed, and its second boundary, whose atoms are held, is 14.1 Å away. The learned potential PET-MAD proposed forms at the boundary from 36 starts. r²SCAN relaxed 5 of those forms, mostly the likeliest to be lowest. The perfect crystal, in a cell of 81 sites, was searched likewise. Throughout, the perfect crystal included, the guest replaces one Si atom. It may prefer another sort of site, which isn't compared here. A guest beside a vacancy wasn't tried, and a large one may lie lower there. Relaxations ran to 0.015 eV/Å, looser than the program's default, on 5 k-points with a Gaussian smearing of 0.25 eV. Each energy is a single point on 24 k-points, at a smearing of 0.15 eV, with a search for lower electronic states, extrapolated to no smearing. In those the program solves a few k-points and interpolates to the rest, which isn't its default, and the search's trials take a coarser mesh. The other cells' meshes are about as dense. The other methods are such single points on r²SCAN's lowest structures, scaled to their own volume of WSi2: PBEsol (330 eV, lengths × 0.9988) and RPBE (330 eV, lengths × 1.011). Neighbours are an element's atoms up to 1.25 times as far as its nearest. A Bader charge is left out where the program warned that the basins are ill-defined. A segregation energy is a form's energy less that of the guest's lowest form in the perfect crystal, so a negative one means that the boundary binds it. Whether the guest would dissolve or precipitate isn't tested.", "known_errors": "In our tests on 6 cases in conducting compounds, twice the area moved the lowest segregation energy by 0.03 eV on average (3% of the mean size, and at most 0.05 eV), and the change in the work of separation by 0.02 eV on average (2% of the mean size, and at most 0.03 eV). Harder searches on other potentials found a form over 0.05 eV lower, in the bulk or at the boundary, in 1 of 20 random cases, and on the faces in 1 of 20. The wider cells were of NiAl, RuAl and TiN, the searches were in those, ZrN and TaN, and neither had a silicide or an antisite. In MoSi2 and WSi2 a defect's energy can converge slowly with the cell's size. So a weak binding's sign may differ at a lower coverage. For Si sites at this twin the two cells' errors mostly cancel, so the perfect crystal's usual cell is kept. ", "lab_check": "Too few measurements could be compared to pass or fail our segregation energies in conducting compounds. Against the only one, a loosely measured free energy in NiAl, r²SCAN bound the guest too strongly, by 438% of the measured size.", "clean_boundary": {"method": "r²SCAN", "crystal": "C11b", "disorientation_deg": 60.27, "energy_J_m2": 1.663, "excess_volume_A": 0.39, "work_of_separation_J_m2": 3.43, "roomiest_hole_radius_A": 2.3, "roomiest_hole_radius_in_the_bulk_A": 1.74, "repeat_in_coincidence_cells": 1, "found_by": "A search of 8,055 trials on interatomic potentials, ranked by the learned PET-MAD, varied the grains' slide, the boundary's number of atoms and its repeat, at the crystal's composition. r²SCAN relaxed the lowest candidates, and this is the lowest of those that ended soundly, or the simplest that ties with it. Another form lies within 3% of its energy."}, "in_the_perfect_crystal": [{"form": "in place of Si", "r²SCAN": {"site_without_the_guest": {"neighbours": "9 Si at a mean 2.88 Å and 5 W at a mean 2.61 Å", "Voronoi_volume_A3": 13.4}, "guest_to_neighbours_A": {"W": [2.56, 2.56, 2.56, 2.56, 2.62], "Si": [2.59, 2.67, 2.67, 2.67, 2.67, 3.22, 3.22, 3.22, 3.22]}, "guest_Voronoi_volume_A3": 13.4, "largest_move_of_the_host_A": 0.05, "guest_Bader_charge_e": -0.78}}], "at_the_boundary": [{"form": "off its site, on the plane, with one Si site left empty 1.6 Å away", "such_places_per_nm2": 9.75, "r²SCAN": {"site_without_the_guest": {"neighbours": "4 Si at a mean 2.47 Å and 4 W at a mean 2.62 Å", "Voronoi_volume_A3": 14.0}, "guest_off_that_site_A": 1.56, "guest_to_neighbours_A": {"Si": [2.28], "W": [2.42, 2.42, 2.45, 2.45]}, "guest_Voronoi_volume_A3": 15.9, "largest_move_of_the_host_A": 1.63, "guest_Bader_charge_e": -1.08, "segregation_energy_eV": -0.91}}, {"form": "in place of Si, 2.8 Å from the plane", "such_places_per_nm2": 9.75, "r²SCAN": {"site_without_the_guest": {"neighbours": "5 W at a mean 2.64 Å and 9 Si at a mean 2.86 Å", "Voronoi_volume_A3": 13.7}, "guest_to_neighbours_A": {"W": [2.54, 2.54, 2.56, 2.62, 2.75], "Si": [2.63, 2.67, 2.69, 2.69, 2.81, 3.05, 3.05, 3.22, 3.22]}, "guest_Voronoi_volume_A3": 13.7, "largest_move_of_the_host_A": 0.05, "segregation_energy_eV": -0.15}}, {"form": "in place of Si, 1.3 Å from the plane (the roomiest site)", "such_places_per_nm2": 9.75, "r²SCAN": {"site_without_the_guest": {"neighbours": "5 W at a mean 2.66 Å and 5 Si at a mean 2.65 Å", "Voronoi_volume_A3": 14.6}, "guest_to_neighbours_A": {"W": [2.55, 2.6, 2.6, 2.66, 2.71], "Si": [2.62, 2.67, 2.67, 2.75, 2.79]}, "guest_Voronoi_volume_A3": 14.7, "largest_move_of_the_host_A": 0.05, "segregation_energy_eV": -0.14}}, {"form": "in place of Si, 3.6 Å from the plane (the tightest site)", "such_places_per_nm2": 9.75, "r²SCAN": {"site_without_the_guest": {"neighbours": "5 Si at a mean 2.57 Å and 5 W at a mean 2.60 Å", "Voronoi_volume_A3": 13.0}, "guest_to_neighbours_A": {"Si": [2.46, 2.58, 2.6, 2.69, 2.69], "W": [2.52, 2.55, 2.55, 2.59, 2.62]}, "guest_Voronoi_volume_A3": 13.0, "largest_move_of_the_host_A": 0.05, "segregation_energy_eV": -0.11}}], "lowest_form": {"segregation_energy_eV": {"r²SCAN": -0.91, "PBEsol": -0.82, "RPBE": -0.85}, "agreement": "The methods agree on the sign. In r²SCAN, PBEsol and RPBE the boundary binds the guest. They span 0.09 eV, or 10% of the largest."}, "cohesion": {"method": "The cell is parted at the weakest cut that was found for the clean boundary (others may be as weak) by 13 Å of vacuum, with a dipole correction, and relaxed. The change in the work of separation is the guest's energy on the faces less that in its lowest form at the boundary (Rice and Wang's measure), so a positive one strengthens it and a negative one embrittles it. This is ideal brittle parting, with no plasticity, and it matters only as far as the guest gathers there. r²SCAN relaxed 3 of the potential's forms on the faces.", "lab_check": "Too few measurements could be compared to pass or fail our changes to cohesion in conducting compounds. r²SCAN had the right sign for 0 of 2 guests that mechanical tests find to strengthen NiAl's boundaries, or for 2 of 2 with the guest left where the cut finds it. No other compound was checked.", "with_the_guest_in_its_lowest_form_on_or_just_under_either_face": {"form": "in place of Si, in the outermost plane of a face that ends in Si", "r²SCAN": {"site_without_the_guest": {"neighbours": "1 Si at a mean 2.33 Å and 3 W at a mean 2.60 Å"}, "guest_to_neighbours_A": {"Si": [2.24], "W": [2.44, 2.44, 2.77]}, "largest_move_of_the_host_A": 0.08, "guest_Bader_charge_e": -1.01, "change_in_work_function_eV": -0.08, "segregation_energy_eV": -1.4}, "change_in_work_of_separation_eV_per_guest": {"r²SCAN": -0.49, "PBEsol": -0.38, "RPBE": -0.43}, "at_this_coverage": {"r²SCAN": {"J_m2": -0.1, "percent_of_the_clean_work": -2.8}}, "agreement": "The methods agree on the sign. In r²SCAN, PBEsol and RPBE it lowers the work of separation of the boundary. They span 0.11 eV, or 22% of the largest."}, "with_the_guest_left_where_that_cut_finds_it": "the same form"}, "structure": {"about": "The lowest form at the boundary, relaxed in r²SCAN, in Å, from the guest outwards. The boundary is normal to z.", "cell": [[9.084, 0.0, 0.0], [4.542, 9.029, 0.0], [0.0, 0.0, 28.266]], "atoms": "P 0.00 0.00 0.00; Si 0.01 2.28 0.00; W -2.42 0.00 0.00; W 2.42 0.01 0.00; W 0.00 -1.14 -2.17; W 0.00 -1.14 2.17; Si -2.30 -2.19 1.36; Si 2.30 -2.19 -1.36; Si 2.31 -2.19 1.36; Si -2.30 -2.19 -1.36; Si -2.29 2.32 1.38; Si -2.29 2.32 -1.38; Si -2.25 0.04 -2.73; Si -2.25 0.04 2.73; Si 2.25 0.04 -2.73; Si 2.25 0.04 2.73; Si 2.29 2.32 1.39; Si 2.29 2.32 -1.39; Si 0.00 1.15 3.38; Si 0.00 1.15 -3.38; Si 0.00 -3.43 -1.12; Si 0.00 -3.43 1.12; W 0.00 3.44 2.17; W 0.00 3.44 -2.17; Si 4.54 1.09 -1.13; Si 4.54 1.09 1.13; Si 0.00 -3.36 -3.54; Si 0.00 -3.36 3.54; Si 0.00 -1.10 -4.75; Si 0.00 -1.10 4.75; W -2.29 -4.46 0.00; W 2.29 -4.46 0.00; W -4.54 -1.12 2.21; W -4.54 -1.12 -2.21; W -2.26 -2.23 4.08; W -2.26 -2.23 -4.08; W 2.27 -2.23 -4.08; W 2.27 -2.23 4.08; W -2.27 2.28 4.07; W -2.27 2.28 -4.07; W 2.27 2.28 -4.07; W 2.27 2.28 4.07; Si -2.27 -4.48 -2.76; Si -2.27 -4.48 2.76; Si 2.27 -4.48 -2.76; Si 2.27 -4.48 2.76; Si -4.54 -3.40 1.12; Si -4.54 -3.40 -1.12; Si 0.00 3.37 4.75; Si 0.00 3.37 -4.75; Si -2.27 0.03 -5.40; Si -2.27 0.03 5.40; Si 2.27 0.03 -5.40; Si 2.27 0.03 5.40; Si 4.54 1.13 -3.56; Si 4.54 1.13 3.56; W 4.54 3.40 -2.21; W 4.54 3.40 2.21; W 0.00 1.14 -6.06; W 0.00 1.14 6.06; Si -4.54 -1.12 -4.76; Si -4.54 -1.12 4.76; Si -4.54 -3.37 3.55; Si -4.54 -3.37 -3.55; W 0.00 -3.38 -6.09; W 0.00 -3.38 6.09; Si -2.27 -4.49 5.41; Si -2.27 -4.49 -5.41; Si 2.27 -4.49 -5.41; Si 2.27 -4.49 5.41; Si 4.54 3.40 -4.75; Si 4.54 3.40 4.75; Si -2.27 2.25 -6.71; Si -2.27 2.25 6.71; Si 2.27 2.25 -6.71; Si 2.27 2.25 6.71; Si -2.27 -2.26 -6.71; Si -2.27 -2.26 6.71; Si 2.27 -2.26 -6.71; Si 2.27 -2.26 6.71; Si 0.00 -1.12 7.40; Si 0.00 -1.12 -7.40; W 4.54 1.14 -6.10; W 4.54 1.14 6.10; Si 0.00 3.39 -7.40; Si 0.00 3.39 7.40; W -4.54 -3.38 -6.09; W -4.54 -3.38 6.09; W -2.27 0.00 -8.01; W -2.27 0.00 8.01; W 2.27 0.00 -8.01; W 2.27 0.00 8.01; Si 0.00 1.12 -8.69; Si 0.00 1.12 8.69; Si -4.54 -1.12 7.40; Si -4.54 -1.12 -7.40; Si 4.54 3.40 -7.41; Si 4.54 3.40 7.41; Si 0.00 -3.40 -8.70; Si 0.00 -3.40 8.70; W -2.27 4.51 -8.02; W -2.27 4.51 8.02; W 2.27 4.51 -8.02; W 2.27 4.51 8.02; Si 4.54 1.11 -8.70; Si 4.54 1.11 8.70; Si -2.27 2.25 -9.37; Si -2.27 2.25 9.37; Si 2.27 2.25 -9.37; Si 2.27 2.25 9.37; Si -2.27 -2.26 -9.37; Si -2.27 -2.26 9.37; Si 2.27 -2.26 -9.37; Si 2.27 -2.26 9.37; W 0.00 -1.14 -10.02; W 0.00 -1.14 10.02; Si -4.54 -3.40 -8.70; Si -4.54 -3.40 8.70; W 0.00 3.37 -10.02; W 0.00 3.37 10.02; Si -2.27 -0.01 -10.57; Si -2.27 -0.01 10.57; Si 2.27 -0.01 -10.57; Si 2.27 -0.01 10.57; W -4.54 -1.14 -10.02; W -4.54 -1.14 10.03; Si 0.00 1.11 11.36; Si 0.00 1.11 -11.36; W 4.54 3.37 -10.03; W 4.54 3.37 10.03; Si -2.27 4.51 -10.57; Si -2.27 4.51 10.57; Si 2.27 4.51 -10.57; Si 2.27 4.51 10.57; Si 0.00 -3.41 11.36; Si 0.00 -3.41 -11.36; Si 4.54 1.11 11.36; Si 4.54 1.11 -11.36; W -2.27 2.24 -11.92; W -2.27 2.24 11.92; W 2.27 2.24 -11.92; W 2.27 2.24 11.92; W -2.27 -2.27 -11.91; W -2.27 -2.27 11.92; W 2.27 -2.27 -11.91; W 2.27 -2.27 11.92; Si -4.54 -3.41 11.36; Si -4.54 -3.41 -11.36; Si 0.00 -1.23 -12.79; Si 0.00 -1.23 12.79; Si 0.00 3.28 -12.79; Si 0.00 3.28 12.79; Si -2.27 0.04 -13.01; Si 2.27 0.04 -13.01; Si -2.27 0.04 13.01; Si 2.27 0.04 13.01; Si -4.54 -1.23 -12.79; Si -4.54 -1.23 12.79; Si -2.27 -4.47 -13.01; Si 2.27 -4.47 -13.01; Si -2.27 -4.47 13.01; Si 2.27 -4.47 13.01; Si 4.54 3.28 -12.79; Si 4.54 3.28 12.79; W 0.00 1.06 -14.13; W 0.00 -3.45 -14.13; W 4.54 1.06 -14.13; W -4.54 -3.45 -14.13"}, "run_times": ["relaxations with the learned potential PET-MAD, which propose the guest's sites, 3 runs (81 to 168 atoms): 62 to 265 s each on 16 vCPUs (AMD EPYC, Intel Xeon).", "r²SCAN relaxation, 14 runs (81 to 168 atoms): 54 to 812 s each on 8 vCPUs (AMD EPYC, Intel Xeon).", "r²SCAN single point, with a search for lower electronic states, in the DFT code, 2 runs (81 atoms): 256 to 340 s each on 8 vCPUs (AMD EPYC, Intel Xeon).", "PBEsol stresses of the perfect crystal, for its lattice, in the DFT code (3 atoms): 22 s on 16 vCPUs (AMD EPYC).", "PBEsol single point, with a search for lower electronic states, in the DFT code, 2 runs (81 atoms): 115 to 164 s each on 8 vCPUs (AMD EPYC, Intel Xeon).", "RPBE stresses of the perfect crystal, for its lattice, in the DFT code (3 atoms): 25 s on 16 vCPUs (AMD EPYC).", "RPBE single point, with a search for lower electronic states, in the DFT code, 2 runs (81 atoms): 136 to 165 s each on 8 vCPUs (AMD EPYC, Intel Xeon).", "r²SCAN single point, with a search for lower electronic states, in the DFT code, 2 runs (168 atoms): 44 to 45 s each on one H100.", "r²SCAN single point, with a search for lower electronic states, in the DFT code, 5 runs (168 atoms): 420 to 1,006 s each on 16 vCPUs (AMD EPYC 9755, Intel Xeon).", "PBEsol single point, with a search for lower electronic states, in the DFT code, 2 runs (168 atoms): 287 to 766 s each on 16 vCPUs (Intel Xeon).", "PBEsol single point, with a search for lower electronic states, in the DFT code, 2 runs (168 atoms): 26 to 46 s each on one H200.", "RPBE single point, with a search for lower electronic states, in the DFT code, 2 runs (168 atoms): 374 to 376 s each on 16 vCPUs (AMD EPYC, Intel Xeon).", "RPBE single point, with a search for lower electronic states, in the DFT code (168 atoms): 21 s on one H200.", "RPBE single point, with a search for lower electronic states, in the DFT code (168 atoms): 27 s on one H100."]}